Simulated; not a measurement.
{"formula": "C14H10BrN3", "space_group": "Cc", "property": "spin–orbit splittings at the band edges", "method": {"name": "r²SCAN with spin–orbit coupling", "program": "dft", "known_error": "In our tests on 11 semiconductors with no atom heavier than tellurium, r²SCAN's split-off energies were typically 5% under the measured ones (in Carrier and Wei, arXiv:cond-mat/0403409), while its gaps are usually too narrow, and its spin splittings have had only one test against measurement (Sakano et al., arXiv:1205.3005)."}, "notes": ["The bands, and so the gap, were made self-consistent with spin–orbit coupling, with no atom moved.", "Coordinates of k are in the reciprocal axes of the conventional cell.", "The remaining notes are on the crystal's structure and ground state.", "In a crystal of molecules, the gap in r²SCAN+rVV10 was typically 35 to 45% narrower than by G₀W₀ in our tests."], "structure": {"cell": {"a": 4.089, "b": 20.8, "c": 14.17, "beta": 94.65}, "sites": [["C", "4a", 0, 0.0133, 0], ["C", "4a", 0.0024, 0.1431, 0.771], ["C", "4a", 0.0261, 0.2433, 0.4145], ["C", "4a", 0.1621, 0.0863, 0.1597], ["C", "4a", 0.1839, 0.2726, 0.765], ["C", "4a", 0.2019, 0.0144, 0.5737], ["C", "4a", 0.214, 0.1685, 0.8416], ["C", "4a", 0.2755, 0.0239, 0.1544], ["C", "4a", 0.3083, 0.2333, 0.8401], ["C", "4a", 0.3319, 0.079, 0.5681], ["C", "4a", 0.3757, 0.3175, 0.1963], ["C", "4a", 0.3843, 0.4243, 0.5045], ["C", "4a", 0.4676, 0.3872, 0.5843], ["C", "4a", 0.4715, 0.2526, 0.1938], ["H", "4a", 0.0524, 0.3113, 0.0752], ["H", "4a", 0.2259, 0.1143, 0.2231], ["H", "4a", 0.2544, 0.3228, 0.7633], ["H", "4a", 0.2329, 0.4048, 0.4452], ["H", "4a", 0.2438, 0.1095, 0.509], ["H", "4a", 0.3055, 0.1383, 0.9001], ["H", "4a", 0.3756, 0.2223, 0.1357], ["H", "4a", 0.3773, 0.3382, 0.5869], ["H", "4a", 0.4269, 0.0028, 0.2126], ["H", "4a", 0.4307, 0.4069, 0.2723], ["N", "4a", 0.0476, 0.4014, 0.133], ["N", "4a", 0.1583, 0.3411, 0.1264], ["N", "4a", 0.207, 0.2269, 0.4773], ["Br", "4a", 0.3731, 0.4659, 0.8875]], "relaxed_in": "r²SCAN+rVV10", "starting_structure": "a measured one from the Crystallography Open Database"}, "values": {"r²SCAN_gap_without_the_coupling_eV": 2.19, "r²SCAN_gap_with_the_coupling_eV": 2.19, "valence_top_at": "near k = (0.5, 0.17, −0.33)", "conduction_bottom_at": "near k = (0.08, 0.08, 0.33)", "valence_spin_splitting_meV": 0, "conduction_spin_splitting_meV": 0}, "ground_state": {"method": "r²SCAN+rVV10", "program": "dft", "energy_above_hull_meV_per_atom": 311, "magnetic_order": "none"}, "notes_on_the_results": {"notes": ["Without the coupling, neither edge is a threefold level that lies clear of the other bands, so no split-off energy is given.", "Spins at the valence edge: the band's two branches lie within 1 meV of each other. The edge lies 0.125 Å⁻¹ from the zone-boundary point k = (0.5, 0.5, −0.5), where time reversal makes them meet, and 2.6 meV higher than the band there. That is more than the splitting, so the edge has been moved by something else, and no linear coefficient describes it.", "Spins at the conduction edge: the band's two branches lie within 1 meV of each other. The edge lies 0.145 Å⁻¹ from the zone-boundary point k = (0, 0, 0.5), where time reversal makes them meet, and 23 meV lower than the band there. That is more than the splitting, so the edge has been moved by something else, and no linear coefficient describes it."]}, "run_times": {"this_property": ["r²SCAN single point, 2 runs (56 atoms): 19 s (20 k-points) and 27 s (81 k-points) on 16 vCPUs (Intel Xeon).", "r²SCAN single point with band energies, 3 runs (56 atoms, 20 k-points): from 15 s (bands at 43 k-points) to 56 s (bands at 69 k-points) on 16 vCPUs, summing to 1.7 min.", "r²SCAN+SOC single point with band energies (56 atoms, 20 k-points, with a search for the band edges over many further k-points): 71 s on 16 vCPUs (AMD EPYC).", "Together these used 59 vCPU-minutes."]}}